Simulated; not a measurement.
{"formula": "HfZr2Ir2PdAl3", "space_group": "Amm2", "property": "relaxed structure and formation energy", "method": {"name": "r²SCAN", "program": "dft", "known_error": "On alloys and other crystals with few anions or none in our tests, it missed measured formation enthalpies by 0.05 eV per atom and volumes by 1.5% on average. Its competing phases and elements may have used one too. Put on one zero, their energies agreed within 0.13 meV per atom in nine of ten, but about one magnetic run in fifty ended in another state."}, "notes": ["A learned potential took the relaxation's first steps, and DFT finished it. No distortion of lower symmetry was looked for, except any that an order of spins or orbitals brings, so the crystal may be unstable against one.", "The values with spin–orbit coupling rest on a further run, with no atom moved. All the others leave it out.", "The hull is built from a list of measured and predicted phases of these elements, in the same method. Most of those were relaxed by a learned potential and then loosely by DFT, which in a few left the potential's cell as it was.", "In our tests the cohesive energies of 22 transition metals missed by 0.4 eV per atom on average, and a compound carries its elements' errors in proportion.", "The states at the Fermi level are averaged over about 0.1 eV.", "A label such as Al1 counts that element's sites, in the structure's order.", "Our list of phases has no other structure of this formula, so none was compared."], "values": {"formation_energy_eV_per_atom": -0.954, "energy_above_hull_meV_per_atom": 12, "cohesive_energy_eV_per_atom": 6.16, "band_gap_eV": 0.0, "states_at_fermi_level_per_eV_per_atom": 0.42, "unenhanced_sommerfeld_coefficient_mJ_per_K2_per_mol_of_atoms": 0.98, "density_g_per_cm3": 9.95, "volume_Å3_per_atom": 17.29, "magnetic_order": "none", "formation_energy_with_spin_orbit_eV_per_atom": -0.955, "band_gap_with_spin_orbit_eV": 0.0, "states_at_fermi_level_with_spin_orbit_per_eV_per_atom": 0.44, "dimensions_of_bonding": 3, "is_polar": true, "nearest_neighbours_Å": {"Pd–Al": 2.55, "Ir–Al": 2.69, "Hf–Ir": 2.77, "Zr–Ir": 2.79}, "neighbours": {"Hf": "4 Ir at 2.77 Å, 1 Pd at 2.93 Å, 6 Al (2 at 2.95 and 4 at 3.10 Å) and 2 Hf at 3.46 Å", "Zr": "4 Ir (2 at 2.79 and 2 at 2.80 Å), 1 Pd at 2.94 Å, 6 Al (2 at 2.95, 2 at 3.10 and 2 at 3.11 Å) and 2 Zr at 3.46 Å", "Ir": "3 Al (2 at 2.69 and 1 at 2.72 Å), 2 Hf at 2.77 Å and 4 Zr (2 at 2.79 and 2 at 2.80 Å)", "Pd": "6 Al (4 at 2.55 and 2 at 2.57 Å), 1 Hf at 2.93 Å and 2 Zr at 2.94 Å", "Al1": "2 Pd at 2.57 Å, 2 Ir at 2.69 Å, 2 Hf at 2.95 Å and 4 Zr at 3.10 Å", "Al2": "2 Pd at 2.55 Å, 2 Ir at 2.69 and 2.72 Å, 4 Zr (2 at 2.95 and 2 at 3.11 Å) and 2 Hf at 3.10 Å"}, "shortest_distances_of_other_pairs_Å": {"Al–Al": 3.24, "Ir–Ir": 3.46, "Pd–Pd": 3.46, "Hf–Zr": 3.78}, "lowest_mixture_of_other_formulas": [{"formula": "Zr6Ir5Al7", "space_group": "P6_3/mcm", "share_of_atoms": 0.598, "formation_energy_eV_per_atom": -1.01, "structure_is_by_analogy": true}, {"formula": "Hf3Ir2PdAl3", "space_group": "P-62m", "share_of_atoms": 0.234, "formation_energy_eV_per_atom": -0.951, "structure_is_from": "OQMD"}, {"formula": "ZrPdAl", "space_group": "P-62c", "share_of_atoms": 0.069, "formation_energy_eV_per_atom": -0.801, "structure_is_by_analogy": true}, {"formula": "HfPd3", "space_group": "P6_3/mmc", "share_of_atoms": 0.067, "formation_energy_eV_per_atom": -0.881, "structure_is_from": "the Materials Project"}, {"formula": "Hf4IrPd3", "space_group": "Pm", "share_of_atoms": 0.033, "formation_energy_eV_per_atom": -0.788, "structure_is_by_analogy": true}], "energy_above_that_mixture_meV_per_atom": 12}, "structure": {"cell": {"a": 3.458, "b": 12.462, "c": 7.223}, "sites": [["Hf", "2a", 0, 0, 0], ["Zr", "4d", 0, 0.2036, 0.3889], ["Ir", "4e", 0.5, 0.1655, 0.0921], ["Pd", "2a", 0, 0, 0.5944], ["Al", "2b", 0.5, 0, 0.3318], ["Al", "4e", 0.5, 0.1301, 0.7241]], "relaxed_in": "r²SCAN", "before_relaxation": {"source": "a calculated one from the Open Quantum Materials Database", "space_group": "Amm2", "cell": {"a": 3.499, "b": 12.459, "c": 7.229}, "sites": [["Hf", "2a", 0, 0, 0], ["Zr", "4d", 0, 0.204, 0.3866], ["Ir", "4e", 0.5, 0.1647, 0.0899], ["Pd", "2a", 0, 0, 0.594], ["Al", "2b", 0.5, 0, 0.3311], ["Al", "4e", 0.5, 0.1306, 0.7219]]}}, "notes_on_the_results": {"notes": ["The formation energy is relative to hcp Hf, ω-Zr (lower in r²SCAN than its usual form), fcc Ir, fcc Pd (ferromagnetic in r²SCAN, unlike the real metal; the moments lower that metal by about 10 meV per Pd atom) and fcc Al.", "No lower state came from starting with parallel or opposed spins."]}, "run_times": {"relaxation_and_ground_state": ["The learned potential PET-MAD, first guess at the structure, which DFT may not use (9 atoms): 11 s on 4 vCPUs (Intel Xeon).", "r²SCAN single point, 8 runs (9 atoms): from 14 s (224 k-points, light settings) to 37 s (576 k-points) on 4 vCPUs (AMD EPYC), summing to 3.2 min.", "r²SCAN single point, 5 runs (spin-polarised, light settings): from 17 s (9 atoms, 224 k-points) to 31 s (18 atoms, 112 k-points) on 16 vCPUs (AMD EPYC), summing to 1.8 min.", "r²SCAN relaxation, 2 runs (9 atoms): 13 s (275 k-points, 5 steps) and 32 s (576 k-points, 8 steps) on 16 vCPUs (AMD EPYC).", "r²SCAN single point with band energies (9 atoms, 288 k-points, bands at 228 k-points): 16 s on 16 vCPUs (AMD EPYC).", "r²SCAN single point with density of states (9 atoms, 144 k-points, 1,152-point k-mesh for the density of states): 10 s on 16 vCPUs (AMD EPYC).", "r²SCAN+SOC single point with density of states (9 atoms, 144 k-points, 1,152-point k-mesh for the density of states): 41 s on 16 vCPUs (AMD EPYC).", "Together these used 72 vCPU-minutes."]}}